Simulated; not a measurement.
{"formula": "MgCu2Al", "space_group": "P6_3/mmc", "property": "electric field gradients and quadrupole couplings", "method": {"name": "r²SCAN", "program": "dft", "known_error": "In our tests on 74 crystals, 83 quadrupole couplings of various elements lay typically 10% from the measured ones, and within 25% four times in five, though small ones can be far off."}, "caution": "Some of these results are doubtful; see the notes after them.", "values": {"sites": null}, "structure": {"cell": {"a": 4.154, "c": 7.872}, "sites": [["Mg", "2c", "1/3", "2/3", 0.25], ["Cu", "4f", "1/3", "2/3", 0.5824], ["Al", "2a", 0, 0, 0]], "relaxed_in": "r²SCAN", "starting_structure": "a guess, made by putting other elements into a known structure and scaling its cell"}, "ground_state": {"method": "r²SCAN", "program": "dft", "energy_above_hull_meV_per_atom": 46, "magnetic_order": "none"}, "notes_on_the_results": {"notes": ["The gradients are for atoms at rest. Vzz is the tensor's principal value of largest size, in 10²¹ V/m², and η its asymmetry. C_Q is the size of eQVzz/h, for ⁶³Cu, which has spin 3/2 and Q = −220 mb (Stone, IAEA, INDC(NDS)-0833, 2021). None is given as a value, since a gradient at Cu didn't settle.", "The gradient at Cu didn't settle, since its Vzz of about −1.29 changes by 0.34 on a coarser mesh of k-points.", "Vzz at other sites: Mg −0.99, Al +4.55.", "At another element's site that isn't called unsure, a coarser mesh of k-points may change the gradient by up to a quarter, or by 0.04 × 10²¹ V/m² where it is small.", "The remaining notes are on the crystal's structure and ground state.", "The crystal's relaxation moved far from the starting structure."]}, "run_times": {"this_property": ["r²SCAN single point with electric field gradients (8 atoms, 4,400 k-points): 14 s on 16 vCPUs (Intel Xeon).", "r²SCAN single point with electric field gradients (8 atoms, 1,800 k-points): 19 s on 4 vCPUs (AMD EPYC).", "Together these used 5.0 vCPU-minutes."]}}